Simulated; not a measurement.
{"material": "amorphous Zn₇₀Zr₂₂In₈ oxide", "family": "amorphous oxide semiconductors", "design": {"base": "Zn", "second": "Zr", "second_percent": 22, "third": "In", "third_percent": 8, "fourth": null, "fourth_percent": 0}, "nominal_atomic_percent": {"In": 3.54, "O": 55.75, "Zn": 30.97, "Zr": 9.73}, "method": "One cell of this glass, which learned potentials quenched from the melt and DFT then relaxed. One cell's values scatter about the glass's. Springs kept the hot anions from pairing. So fast a quench leaves more disorder than a real glass has, and the composition may really crystallise or unmix. VASP then calculated the cells in r²SCAN+rVV10 at one k-point, without spin. A cell counts as relaxed if no force is over 0.15 eV/Å. A learned potential proposes how the ions follow a strain or a field, and directions in which it slides are pinned. That can leave one cell's modulus a fifth too high. The moduli are Voigt's averages, an upper bound. Neighbours are counted within 1.32 times the cation's usual distance to its three nearest anions, and their means are over the cations. The mean bond length averages each kind of bond's median. The formation energy is from the elements' crystals and molecules, whose runs had their own cutoff and k-meshes, with no correction. The electrons' responses are plain r²SCAN's. ε∞ is from our DFT code, by perturbation theory on a 3×3×3 mesh, with the cells as VASP had relaxed them. The ions' part of κ is VASP's, with Born charges from a finite field at one k-point. The spectrum is VASP's, of independent electrons on a 3×3×3 mesh, with the empty bands raised by HSE06's shift. Tauc's line is fitted where α is 30,000 to 200,000 per cm, and no gap is given where it ends well below the cells' lowest transitions. The index is at 633 nm, from our DFT code's ε∞, with that spectrum's dispersion.", "check_against_measurements": {"summary": "Against measurements on dense films and bulk glasses of oxides and oxynitrides, this method's mean error, and its root-mean-square error in a change, were: density 1% low and 5% (45 cases); Young's modulus 18% low and 21% (29 cases); index 1% high and 3% (34 cases); dielectric constant κ 3% low and 37% (76 cases); Tauc gap 13% low and 23% (31 cases, and 1 with no value). Over amorphous materials of all sorts, they were 1% high and 2% for 50 bond lengths, and 1% high and 13% for 53 coordination numbers. No formation energy or thermal conductivity was compared. Those cases had ε∞ from VASP's finite field at one k-point, so the index and κ with our DFT code's ε∞ haven't been compared with measurements.", "properties": {"density": {"bar": "met", "least_change_taken_as_resolved": "12%"}, "Young's modulus": {"bar": "missed, with an error in a change of 21% (23% among films), against a bar of 11% and 64% for predicting no change", "least_change_taken_as_resolved": "26%"}, "refractive index": {"bar": "missed, with an error in a change of 4.1% among films, against a bar of 3.5% and 19% for predicting no change", "least_change_taken_as_resolved": "7%"}, "dielectric constant κ": {"bar": "missed, with an error in a change of 37% (45% among films), against a bar of 15% and 90% for predicting no change", "least_change_taken_as_resolved": "57%"}, "mean bond length": {"bar": "missed, with an error in a change of 2.7% among films, against a bar of 2% and 22% for predicting no change", "least_change_taken_as_resolved": "4%"}, "mean coordination number": {"bar": "missed, with an error in a change of 13% (15% among films), against a bar of 10% and 69% for predicting no change", "least_change_taken_as_resolved": "17%"}}}, "atoms_in_the_cell": {"In": 4, "O": 58, "Zn": 32, "Zr": 10}, "density_g_per_cm3": 5.633, "youngs_modulus_gpa": 110.192, "mean_coordination": 4.696, "mean_bond_length_angstrom": 2.034, "formation_energy_ev_per_atom": -2.15, "static_dielectric_constant": 16.439, "refractive_index": 2.102, "bulk_modulus_gpa": 120.566, "shear_modulus_gpa": 40.882, "electronic_dielectric_constant": 4.247, "hse06_gap_between_levels_at_gamma_ev": 3.26, "failures": [], "structure_from_the_learned_potential": {"cubic_cell_side_angstrom": 10.921, "positions_angstrom": {"In": [[9.427, 3.234, 5.049], [9.966, 0.349, 7.103], [6.418, 10.785, 4.594], [3.307, 9.555, 2.059]], "O": [[7.106, 3.385, 9.052], [3.536, 10.375, 8.04], [9.74, 9.983, 8.952], [7.631, 8.813, 0.444], [4.792, 1.784, 0.742], [9.368, 2.318, 10.466], [1.877, 5.343, 10.297], [0.177, 2.151, 8.02], [8.384, 1.478, 7.721], [4.268, 9.725, 0.06], [4.687, 4.496, 10.042], [7.737, 7.084, 7.484], [9.513, 5.035, 0.87], [6.915, 3.499, 1.242], [0.682, 7.756, 4.347], [0.081, 7.086, 6.885], [0.049, 4.627, 5.556], [2.085, 5.191, 7.239], [7.154, 6.22, 10.253], [2.105, 2.194, 3.786], [9.592, 7.926, 2.415], [6.067, 6.125, 4.578], [10.912, 10.469, 3.642], [9.113, 9.545, 6.176], [3.073, 5.272, 4.439], [4.002, 8.05, 3.221], [1.593, 8.061, 8.994], [2.777, 7.649, 6.2], [4.977, 2.933, 3.933], [8.446, 4.087, 6.665], [3.0, 2.111, 9.452], [2.44, 0.523, 1.638], [10.096, 5.007, 8.551], [4.459, 6.098, 1.326], [6.509, 9.237, 8.585], [2.886, 3.557, 1.618], [5.701, 9.055, 5.661], [7.005, 0.576, 10.569], [4.387, 7.248, 9.004], [1.552, 10.695, 9.875], [10.343, 7.321, 10.613], [2.419, 1.916, 6.397], [5.334, 3.663, 6.598], [10.14, 10.48, 0.727], [8.134, 1.358, 2.21], [5.555, 0.832, 6.288], [7.143, 6.425, 2.077], [8.506, 4.008, 3.405], [2.936, 10.348, 4.309], [10.694, 2.369, 2.237], [8.107, 9.874, 3.651], [1.109, 5.589, 2.441], [5.213, 0.189, 2.89], [8.768, 6.926, 5.011], [10.416, 1.486, 5.282], [1.007, 10.503, 6.711], [7.645, 1.734, 4.813], [1.559, 8.658, 1.137]], "Zn": [[0.634, 7.551, 2.389], [6.054, 5.117, 0.584], [3.652, 6.212, 10.51], [6.842, 2.816, 3.279], [1.297, 8.658, 7.127], [3.332, 8.975, 9.404], [3.832, 8.758, 5.009], [6.442, 0.653, 1.5], [7.892, 5.787, 3.697], [3.099, 5.463, 2.474], [2.98, 3.635, 10.586], [9.209, 0.731, 3.743], [3.408, 0.636, 10.748], [3.394, 6.493, 7.633], [1.183, 3.469, 6.92], [8.342, 9.036, 7.93], [6.792, 7.47, 5.763], [0.858, 6.112, 8.745], [6.18, 9.725, 10.453], [4.855, 4.71, 4.98], [0.38, 5.609, 0.531], [6.349, 7.272, 8.932], [6.265, 2.464, 10.523], [0.486, 0.554, 1.811], [8.901, 0.369, 10.232], [6.936, 2.27, 6.642], [1.163, 3.587, 2.689], [5.408, 4.106, 8.394], [5.311, 10.152, 7.372], [4.224, 2.175, 5.846], [5.491, 7.032, 2.79], [8.69, 9.686, 1.78]], "Zr": [[1.488, 6.145, 5.302], [3.784, 1.948, 2.545], [9.74, 8.678, 4.408], [8.484, 6.949, 0.623], [2.053, 0.87, 8.241], [1.458, 0.587, 4.82], [9.001, 3.154, 1.366], [9.094, 3.167, 8.661], [0.344, 9.139, 10.424], [9.335, 5.95, 6.884]]}}, "structure_relaxed_by_dft": {"cubic_cell_side_angstrom": 10.899, "positions_angstrom": {"In": [[9.423, 3.222, 5.017], [9.94, 0.334, 7.087], [6.383, 10.772, 4.576], [3.321, 9.559, 2.077]], "O": [[7.086, 3.364, 9.018], [3.536, 10.355, 8.031], [9.737, 9.948, 8.93], [7.64, 8.797, 0.393], [4.765, 1.788, 0.728], [9.364, 2.301, 10.452], [1.875, 5.34, 10.266], [0.163, 2.143, 8.008], [8.358, 1.447, 7.722], [4.257, 9.704, 0.069], [4.679, 4.498, 10.018], [7.729, 7.06, 7.471], [9.492, 5.017, 0.869], [6.899, 3.477, 1.242], [0.683, 7.743, 4.353], [0.086, 7.065, 6.893], [0.033, 4.634, 5.551], [2.072, 5.17, 7.224], [7.156, 6.183, 10.226], [2.111, 2.202, 3.79], [9.573, 7.908, 2.397], [6.068, 6.126, 4.564], [10.879, 10.439, 3.636], [9.087, 9.516, 6.16], [3.063, 5.251, 4.424], [3.984, 8.018, 3.211], [1.606, 8.071, 8.987], [2.785, 7.61, 6.207], [4.966, 2.923, 3.925], [8.432, 4.053, 6.647], [3.008, 2.119, 9.406], [2.422, 0.536, 1.648], [10.074, 4.982, 8.538], [4.467, 6.092, 1.322], [6.494, 9.215, 8.561], [2.861, 3.572, 1.604], [5.691, 9.044, 5.646], [6.981, 0.583, 10.536], [4.384, 7.229, 8.987], [1.545, 10.7, 9.875], [10.347, 7.29, 10.557], [2.408, 1.914, 6.381], [5.321, 3.68, 6.579], [10.111, 10.452, 0.727], [8.112, 1.334, 2.204], [5.536, 0.852, 6.274], [7.143, 6.429, 2.063], [8.478, 3.995, 3.393], [2.914, 10.305, 4.303], [10.649, 2.361, 2.291], [8.06, 9.826, 3.643], [1.099, 5.588, 2.444], [5.169, 0.173, 2.869], [8.758, 6.904, 5.002], [10.402, 1.474, 5.281], [1.01, 10.481, 6.699], [7.636, 1.718, 4.805], [1.576, 8.655, 1.141]], "Zn": [[0.646, 7.555, 2.392], [6.049, 5.102, 0.585], [3.643, 6.213, 10.5], [6.825, 2.807, 3.272], [1.302, 8.638, 7.116], [3.347, 8.944, 9.388], [3.823, 8.716, 5.01], [6.412, 0.659, 1.487], [7.891, 5.782, 3.677], [3.094, 5.474, 2.465], [2.97, 3.634, 10.544], [9.175, 0.711, 3.746], [3.382, 0.636, 10.728], [3.407, 6.432, 7.626], [1.178, 3.463, 6.924], [8.334, 8.991, 7.931], [6.793, 7.471, 5.748], [0.833, 6.132, 8.744], [6.154, 9.711, 10.423], [4.852, 4.721, 4.963], [0.385, 5.593, 0.531], [6.341, 7.253, 8.922], [6.229, 2.458, 10.48], [0.467, 0.548, 1.812], [8.875, 0.354, 10.205], [6.929, 2.281, 6.642], [1.145, 3.598, 2.707], [5.404, 4.123, 8.371], [5.31, 10.144, 7.352], [4.211, 2.197, 5.822], [5.499, 7.041, 2.78], [8.643, 9.673, 1.775]], "Zr": [[1.49, 6.132, 5.296], [3.759, 1.972, 2.527], [9.716, 8.66, 4.396], [8.489, 6.935, 0.606], [2.061, 0.864, 8.219], [1.452, 0.588, 4.818], [8.978, 3.137, 1.365], [9.09, 3.145, 8.646], [0.356, 9.132, 10.408], [9.319, 5.919, 6.865]]}}, "run_times": ["melt and quench on the learned potential PET-MAD-S 1.6, 6 runs (97 to 104 atoms): 2,281 to 3,398 s each on 16 vCPUs (AMD EPYC, Intel Xeon).", "r²SCAN response to a field in our DFT code, 4 runs (97 to 104 atoms): 25 to 35 s each on one H100."]}